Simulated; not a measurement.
{"formula": "Zr2Sn", "space_group": "P4/nmm", "property": "magnetic ground state among collinear orders", "method": {"name": "r²SCAN", "program": "dft", "known_error": "On metals with no moment on V to Ni or in an f shell in our tests, it told rightly whether a magnet has a net moment or is an antiferromagnet in 4 of 7, gave moments to 7 of 18 that have no magnetic order, and made weak magnets' moments several times too large. Its competing phases and elements may have used any of our builds. Put on one zero, their energies agreed within 0.13 meV per atom in nine of ten, but about one magnetic run in fifty ended in another state."}, "notes": ["The moments are spins alone, and a site's is that within a sphere whose radius is about 0.4 of its atom's shortest bond.", "A label such as Zr1 counts that element's sites, in the structure's order.", "The values with spin–orbit coupling rest on a further run, with no atom moved and the spins started along c. All the others leave it out."], "caution": "Some of these results are doubtful; see the notes after them.", "values": {"magnetic_order": "antiferromagnetic", "kind_of_order_is_decided_in_this_method": false, "net_moment_μB_per_formula_unit": 0.0, "site_moments_μB": {"Zr1": [0.26, -0.26]}, "with_spin_orbit": {"sizes_of_spin_moments_μB": {"Zr": {"from": 0.01, "to": 0.27}}}, "without_it_on_the_same_k_points": {"sizes_of_spin_moments_μB": {"Zr": {"from": 0.01, "to": 0.27}}}, "list_of_orders": [{"order": "the ground state's order (spins opposed in half of the Zr1–Zr1 pairs at 2.93 Å and all at 8.06 Å)", "energy_meV_per_magnetic_atom": -2.6}, {"order": "spins opposed in half of the Zr1–Zr1 pairs at 2.93 Å and none at 8.06 Å", "energy_meV_per_magnetic_atom": -2.1}, {"order": "no moments", "energy_meV_per_magnetic_atom": 0}]}, "structure": {"origin_choice": 2, "cell": {"a": 4.138, "c": 8.074}, "sites": [["Zr", "2a", 0.75, 0.25, 0], ["Zr", "2c", 0.25, 0.25, 0.3573], ["Sn", "2c", 0.25, 0.25, 0.7233]], "relaxed_in": "r²SCAN", "starting_structure": "a calculated one from the Alexandria database"}, "ground_state": {"method": "r²SCAN", "program": "dft", "energy_above_hull_meV_per_atom": 43}, "notes_on_the_results": {"notes": ["By their coarse meshes of k-points, the list's energies can be several meV off.", "Another structure of this formula, one built by analogy with a form of Ti₂Sn, in space group P6_3/mmc, lies 13 meV per atom below the crystal.", "The magnetic order is undecided, since the lowest states are too close to rank with confidence. The values are for one of them. Spins are opposed in half of the Zr1–Zr1 pairs at 2.93 Å and in half at 4.14 Å. The spins form (101) layers 1.8 Å apart, two up and two down. Only some starts reach its moments, and DFT often gives such a metal moments that the real one lacks, so this one's may not be real.", "This is the lowest state found from ten collinear starts. The list's distances and energies, per magnetic atom, are from rougher runs with fewer k-points, on the structure relaxed from parallel spins. With the two compared states relaxed and with the full k-points, this state lies 3.8 meV per magnetic atom below the state without moments. The atoms that count as magnetic here are half of the Zr.", "In its magnetic order, a distortion strains the crystal by up to 0.5% and shifts atoms by up to 0.01 Å, which is averaged out in the structure that is given."]}}